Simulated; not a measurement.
{"formula": "Pt2ZnAl3", "space_group": "Pmc2_1", "property": "optical response and colour of a metal", "method": {"name": "r²SCAN", "program": "dft", "known_error": "In our tests on 21 metals, its reflectance near 633 nm missed the measured one by 4 percentage points in the median, but by 19 to 28 in copper, TiN and AuAl₂, and in an earlier test by 38 in VN."}, "notes": ["The spectrum is that of independent particles, without local fields or spin–orbit coupling. The free electrons' damping isn't calculated, but taken as 0.1 eV. The transitions between bands are smeared by 0.1 eV, and their lifetimes, which would smooth peaks and dips, are left out.", "A reflectance is a flat surface's at normal incidence, and the colour is that of its mirror reflection in daylight. They and ε are means over polarisations. The film is free-standing and has that mean ε, and the sunlight is AM1.5G. The sphere is far smaller than the wavelength, and a value for a range is a mean over photon energy. The dip is the lowest clear local minimum from 390 to 750 nm, and its place is only rough.", "The lowest plasmon is taken as the first energy at which ε₁ rises through zero with an ε₂ under 2, or under 5 if that zero is sharp. The strongest peak of energy loss can lie far higher. Over 8 eV ε₁ often grazes zero, so the plasmon can be many eV wide, and another zero could have counted. Its energy hasn't been tested against measurement."], "structure": {"cell": {"a": 4.091, "b": 8.098, "c": 5.424}, "sites": [["Pt", "2a", 0, 0.0913, 0], ["Pt", "2b", 0.5, 0.3898, 0.5142], ["Zn", "2a", 0, 0.4254, 0.8304], ["Al", "2a", 0, 0.2219, 0.4167], ["Al", "2b", 0.5, 0.0799, 0.6853], ["Al", "2b", 0.5, 0.2927, 0.0745]], "relaxed_in": "r²SCAN", "starting_structure": "a calculated one from the Alexandria database"}, "values": {"unscreened_plasma_energy_of_free_electrons_eV": 5.26, "least_unscreened_plasma_energy_over_polarisations_eV": 4.22, "polarisation_of_plasmon_and_onset": "along a", "lowest_plasmon_eV": 19.09, "interband_onset_eV": null, "reflectance_percent": {"450 nm": 48, "550 nm": 44, "633 nm": 47, "650 nm": 48}, "permittivity_at_633_nm": {"ε1": 3.6, "ε2": 15}, "dip_in_reflectance": {"wavelength_nm": 530, "reflectance_percent": 44}, "interband_ε2": {"0.5 eV": 26, "0.75 eV": 20, "1 eV": 22, "1.25 eV": 19, "1.5 eV": 17, "2 eV": 15, "3 eV": 19, "5 eV": 8.3}, "colour_CIELAB": {"L*": 73, "a*": 3, "b*": -3, "C*": 5}, "sunlight_absorbed_by_an_opaque_piece_percent": 45, "daylight_through_a_10_nm_film_percent": 30, "width_of_hyperbolic_range_eV": 0.0, "absorption_of_a_small_sphere_in_water_um2_per_um3": {"400 to 700 nm": 12, "700 to 1350 nm": 6.4}, "mean_interband_ε2_from_800_to_2500_nm": 20}, "ground_state": {"method": "r²SCAN", "program": "dft", "energy_above_hull_meV_per_atom": 71, "magnetic_order": "none"}, "notes_on_the_results": {"notes": ["The free electrons' plasma energy is 5.26 eV (6.8 along a, 4.2 along b and 4.3 along c). The plasmon is given for light polarised along a, where the crystal conducts best. That polarisation's ε₁ first rises through zero at 2.12 eV, but with an ε₂ of 9.2 that is too damped to count as a plasmon. The lowest zero that is sharp, or has little loss, is the plasmon at 19.09 eV.", "Up to 8 eV, the mean ε₂ of the transitions between bands has a local peak of 19 at 3.0 eV. For light polarised along a, the ε₂ of the transitions between bands is already over 1 at 0.3 eV, the lowest energy that is looked at, so no onset is given. A clear window, in which it stays under 1 just above the plasmon, is looked for only where the plasmon lies under 5 eV.", "At 633 nm, by axis, ε is −2.7 + 9.4i along a, 10 + 9.5i along b and 3.2 + 27i along c. Depending on the polarisation, it reflects 48% along a, 37% along b and 56% along c, a contrast of 20 points by the unrounded values.", "The absorption of a small sphere of it in water has no strong, clear peak between 0.5 and 5 eV, but rises to 65 μm² per μm³ by 5 eV. The sphere's plasmon needs ε₁ near −3.5 and a small ε₂.", "From 0.75 eV to 2.12 eV, ε₁ is negative for one polarisation and positive for another, and that is the widest of several such stretches. But to count as hyperbolic it has to be larger in size than ε₂ in both, and no such range is 0.05 eV wide. Within that stretch it comes nearest at 1.74 eV, where ε is −7.7 + 10i along a, 7.1 + 9.3i along b and 5.2 + 27i along c."]}, "run_times": {"this_property": ["r²SCAN single point with independent-particle optics (12 atoms, 320 k-points, 160-point k-mesh for the optics, 133 bands, k·p interpolation between the k-points): 63 s on 4 vCPUs (AMD EPYC)."]}}